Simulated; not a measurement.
{"material": "amorphous Pb₂₉Zn₁₇La₁₀Te₄₄ oxide", "nominal_atomic_percent": {"La": 4.02, "O": 59.84, "Pb": 11.65, "Te": 17.67, "Zn": 6.83}, "how_its_cells_were_made": "The learned potential PET-MAD-S 1.6 cooled 6 melts of about 102 atoms (starting temperature 3600 to 4200 K) at 79 to 92 K/ps, with its pressure corrected to DFT's, to 45% of their starting temperature, and then to 300 K in a few ps. VASP, in r²SCAN+rVV10 without spin, then relaxed each glass's atoms and volume at 0 K. Springs kept the hot anions from pairing. So fast a quench leaves more disorder than a real glass has, and the composition may really crystallise or unmix.", "cell": "Number 2 of 6. One cell's values scatter about the glass's.", "atoms_in_the_cell": {"La": 4, "O": 61, "Pb": 12, "Te": 18, "Zn": 7}, "structure": {"method": "A learned potential's quench, last relaxed in r²SCAN+rVV10 by our DFT code.", "cubic_cell_side_angstrom": 11.992, "positions_angstrom": {"La": [[8.01, 11.69, 6.15], [8.14, 4.27, 11.41], [11.23, 8.46, 11.7], [2.73, 4.76, 4.4]], "O": [[1.96, 0.23, 3.56], [7.11, 0.2, 8.44], [11.53, 8.1, 3.49], [2.83, 3.29, 11.38], [4.27, 7.75, 11.03], [6.72, 9.16, 0.46], [8.81, 7.72, 1.34], [7.51, 5.32, 1.65], [7.46, 4.01, 5.47], [8.69, 7.24, 8.88], [3.89, 5.11, 9.31], [4.76, 10.44, 3.39], [4.4, 1.18, 9.99], [6.94, 4.98, 9.45], [2.14, 11.95, 0.25], [11.99, 1.31, 1.36], [11.63, 6.58, 1.16], [3.69, 0.23, 6.16], [9.39, 1.8, 6.17], [1.58, 9.88, 4.68], [9.31, 9.55, 5.4], [4.94, 5.51, 3.91], [11.27, 2.25, 10.63], [3.75, 8.89, 6.17], [11.87, 10.44, 1.27], [2.65, 4.84, 6.83], [4.11, 2.62, 4.37], [6.19, 1.24, 5.72], [11.43, 1.2, 4.07], [11.58, 2.76, 7.83], [5.91, 7.23, 8.6], [6.81, 9.78, 9.73], [0.32, 11.93, 6.57], [6.53, 11.94, 1.34], [4.94, 5.03, 0.0], [2.38, 7.19, 4.58], [0.86, 4.84, 9.84], [1.52, 0.48, 9.16], [0.91, 9.95, 10.17], [9.39, 9.55, 10.65], [7.74, 11.84, 3.78], [6.16, 10.12, 5.81], [11.66, 7.35, 9.58], [6.75, 2.47, 11.12], [3.67, 10.15, 10.52], [7.15, 6.74, 11.39], [7.16, 7.36, 5.48], [0.51, 5.4, 3.46], [1.73, 8.29, 0.03], [7.2, 2.3, 2.76], [9.03, 3.16, 9.16], [7.23, 9.08, 3.38], [5.36, 5.18, 6.9], [9.03, 10.52, 8.1], [1.36, 2.54, 5.17], [1.99, 10.16, 7.6], [9.81, 3.66, 1.13], [9.77, 6.94, 6.14], [2.91, 4.65, 1.9], [10.34, 5.28, 10.86], [9.79, 3.51, 4.0]], "Pb": [[4.86, 1.77, 0.05], [9.77, 5.49, 2.54], [2.75, 10.38, 2.31], [11.87, 3.81, 0.21], [5.59, 4.11, 2.34], [2.24, 3.16, 9.04], [11.33, 10.36, 3.78], [4.63, 10.49, 7.59], [6.25, 2.3, 8.96], [8.18, 10.36, 1.66], [9.47, 1.79, 2.46], [10.29, 8.56, 7.75]], "Te": [[10.39, 1.9, 9.02], [2.55, 8.55, 10.38], [11.24, 5.55, 9.23], [7.32, 6.14, 8.02], [9.26, 3.67, 5.79], [0.82, 7.02, 2.6], [8.87, 7.81, 4.74], [0.26, 11.93, 0.11], [0.54, 11.04, 8.43], [3.86, 6.02, 7.67], [6.22, 0.71, 3.06], [6.99, 7.27, 1.25], [4.51, 1.95, 6.05], [3.05, 5.04, 0.07], [1.04, 1.89, 3.4], [1.95, 8.45, 5.91], [5.58, 9.02, 4.37], [8.2, 11.09, 9.69]], "Zn": [[1.95, 11.7, 5.56], [11.7, 1.73, 6.11], [2.97, 11.96, 10.37], [5.39, 9.4, 11.11], [7.97, 8.22, 10.44], [5.39, 6.2, 10.4], [6.3, 5.56, 5.18]]}}, "density": {"method": "The volume that VASP's r²SCAN+rVV10 gave after the learned potential's quench.", "known_error": "It was 4% from the measured density (root mean square) in 45 oxide glasses and dense films.", "g_per_cm3": 6.52}, "thermal_conductivity": {"method": "Calculated by the harmonic theory of Allen and Feldman, in r²SCAN+rVV10 without spin, by our plane-wave PAW DFT code. That relaxed the cell's atoms again at its volume, to 0.003 eV/Å, and found its force constants by perturbation theory, at 500 eV and Γ. They were interpolated to 4×4×4 wavevectors, with the long-ranged forces of the Born charges. A mode's diffusivity sums its couplings to the others by the heat flux, and we gave that sum's delta function a Gaussian's standard deviation of 0.73 meV, which is four spacings of the lower half of the modes. The modes have Bose–Einstein statistics, and the structure is frozen at every temperature. Anharmonicity, the long free paths of sound waves, any electrons' heat and a film's interfaces are left out.", "known_error": "It usually reads low, and it failed its check on films. For about 55 bulk oxide glasses at room temperature, it gave a median 0.8 of the measured value, and 0.65 to 1.1 for eight in ten. About a quarter of those were measured as diffusivities, which we multiplied by our own heat capacities. For 19 oxide and nitride films the median was 0.8 too, but that range was 0.5 to 1.6, and it predicted the changes between one laboratory's films no better than assuming none. In–Zn and In–Ga–Zn oxides read 0.45 to 0.75, and no oxide of Hf or Zr could be checked. Other temperatures are nearly unchecked, and the cold values can be much lower still, as Si₃N₄'s was at 100 K.", "at_300_k_w_per_m_k": 0.425, "along_x_y_and_z_at_300_k_w_per_m_k": [0.412, 0.431, 0.431], "by_temperature_w_per_m_k": {"100 K": 0.276, "150 K": 0.337, "200 K": 0.377, "250 K": 0.405, "300 K": 0.425, "400 K": 0.449, "500 K": 0.463, "600 K": 0.471}}, "dielectric_response": {"method": "Perturbation theory in r²SCAN+rVV10 by our DFT code, on a shifted 2×2×2 mesh, with the ions' part from the harmonic modes at Γ. One soft mode can dominate that part in a cell.", "known_error": "These weren't themselves checked against measurements. In 356 oxide cells both constants were a median 2% above those of a method in VASP, whose static constant erred by about 25% against measured oxides. That one was 1.6 to 1.8 times too high for five of nine films with much La or Zr, and only 0.4 to 0.6 of the four highest measured constants, those of Nb₂O₅, SrTa₂O₆, LaLuO₃ and a bismuth borate.", "electronic_dielectric_constant": 4.49, "static_dielectric_constant": 22.2, "mean_born_charges_e": {"La": 4.5, "O": -2.19, "Pb": 3.09, "Te": 3.5, "Zn": 2.24}}, "run_times": ["r²SCAN+rVV10 relaxation, perturbation theory with a field and Allen–Feldman sums in our DFT code (102 atoms): 617 s on 16 vCPUs (AMD EPYC)."]}